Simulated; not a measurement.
{"formula": "CsHgF4", "space_group": "C2/c", "property": "band gap", "method": {"name": "HSE06, without phonons or spin–orbit coupling, but for the values that name the coupling", "program": "dft", "known_error": "We have no test on such magnets, and in our tests on 44 magnetic insulators of 3d metals HSE06 missed the measured gap by 0.7 eV on average."}, "notes": ["Whether the gap is direct is judged in the zone of the magnetic cell, which is twice as large as the crystal's primitive cell and folds its bands.", "That is with the moments along c, and is only an estimate, since a magnet's band edges may be other states in the two methods.", "The remaining notes are on the crystal's structure and ground state.", "r²SCAN can choose the wrong magnetic order, or give one to a crystal that really has none."], "structure": {"cell": {"a": 13.497, "b": 5.577, "c": 6.632, "beta": 107.37}, "sites": [["Cs", "4e", 0, 0.1951, 0.25], ["Hg", "4c", 0.25, 0.25, 0], ["F", "8f", 0.0967, 0.339, 0.9072], ["F", "8f", 0.2041, 0.0436, 0.6447]], "relaxed_in": "r²SCAN", "starting_structure": "a calculated one from the Alexandria database"}, "values": {"band_gap_eV": 2.14, "gap_type": "indirect", "least_direct_gap_eV": 2.17, "band_gap_with_spin_orbit_eV": 2.1, "sizes_of_the_largest_moments_within_atomic_spheres_μB": {"Hg": 0.35, "F": 0.17}}, "ground_state": {"method": "r²SCAN", "program": "dft", "energy_above_hull_meV_per_atom": 0, "band_gap_eV": 0.88, "band_gap_with_spin_orbit_eV": 0.84, "magnetic_order": "antiferromagnetic"}, "notes_on_the_results": {"notes": ["The gap with spin–orbit coupling is HSE06's, less the 0.04 eV that the coupling takes from the gap in r²SCAN on this structure."]}, "run_times": {"this_property": ["HSE06 single point with band energies (24 atoms, 18 k-points, bands at 9 k-points, spin-polarised): 41 s on 16 vCPUs (AMD EPYC)."]}}